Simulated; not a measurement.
{"formula": "Mg8RhIn5", "space_group": "I-4", "property": "Bader charges", "method": {"name": "r²SCAN, with Bader's analysis of the density", "program": "our DFT code", "known_error": "In our tests on over 100 crystals, our DFT code's and VASP's mean charges of an element differed by 0.01 e in the median, and by about 0.3 e at most, in perchlorates, where our DFT code's match a calculation with all the electrons."}, "notes": ["Sites are numbered by element in the order of the structure's list, and are given only where an element's atoms differ by 0.05 e or more.", "A Bader charge is not an oxidation state: in a salt it's usually smaller, and in an alloy it also counts how the atoms share the space.", "Our own script averages the atoms' charges, and gives any maximum of the density on a bond between two like atoms of a non-metal or metalloid to those atoms.", "Electrons between the atoms, as in an electride, count as an atom's unless the density has a maximum there."], "values": {"mean_charges_e": {"Mg": 1.42, "Rh": -4.32, "In": -1.41}, "charges_of_unlike_sites_e": {"In1": -1.24, "In2": -1.45}, "mean_basin_volumes_Å3": {"Mg": 8.3, "Rh": 50.3, "In": 40.4}}, "structure": {"cell": {"a": 8.468, "c": 8.893}, "sites": [["Mg", "8g", 0.0687, 0.1666, 0.2349], ["Mg", "8g", 0.0772, 0.2897, 0.9052], ["Rh", "2a", 0, 0, 0], ["In", "2c", 0, 0.5, 0.25], ["In", "8g", 0.098, 0.2362, 0.563]], "relaxed_in": "r²SCAN", "starting_structure": "a calculated one from the Alexandria database"}, "ground_state": {"method": "r²SCAN", "program": "our DFT code", "energy_above_hull_meV_per_atom": 93, "magnetic_order": "none"}, "run_times": {"this_property": ["Our DFT code, r²SCAN single point with Bader charges (14 atoms, 256 k-points): 20 s on 16 vCPUs (AMD EPYC)."]}}